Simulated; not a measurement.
{"formula": "Pb2ZrF8", "space_group": "Pnma", "property": "large polarons", "method": {"name": "r²SCAN, by Fröhlich's model and Feynman's solution of it, from the band masses, the Born charges and the vibrations at Γ", "program": "dft", "known_error": "In our tests on six simple semiconductors and halides, the electrons' coupling lay within 20% of the value that follows from measurements in five (listed by Devreese, arXiv:cond-mat/0004497) and was half of it in CuCl (whose measured phonon we took from memory), and holes, edges of d or f bands and compounds of Pb, Bi or Po weren't tested."}, "notes": ["The values leave out spin–orbit coupling.", "The remaining notes are on the crystal's structure and ground state.", "The gap of a halide in r²SCAN is typically 25 to 35% too narrow, by our tests.", "With spin–orbit coupling a gap in r²SCAN is usually too narrow, so it needn't be nearer the real one than the gap without."], "caution": "The crystal's structure or ground state is in some doubt; see the notes after the results.", "values": {"electron_frohlich_coupling": null, "electron_polaron_binding_meV": null, "electron_polaron_mass_m_e": null, "hole_frohlich_coupling": null, "hole_polaron_binding_meV": null, "hole_polaron_mass_m_e": null, "mean_longitudinal_polar_phonon_meV": null}, "structure": {"cell": {"a": 9.584, "b": 5.474, "c": 11.628}, "sites": [["Pb", "4c", 0.0313, 0.25, 0.1673], ["Pb", "4c", 0.151, 0.25, 0.5601], ["Zr", "4c", 0.2587, 0.25, 0.8598], ["F", "4c", 0.3517, 0.25, 0.0262], ["F", "4c", 0.3566, 0.25, 0.6862], ["F", "8d", 0.093, 0.0183, 0.3597], ["F", "8d", 0.1421, 0.0038, 0.9622], ["F", "8d", 0.1476, 0.0093, 0.7512]], "relaxed_in": "r²SCAN", "starting_structure": "a calculated one from the Materials Project"}, "ground_state": {"method": "r²SCAN", "program": "dft", "energy_above_hull_meV_per_atom": 4, "magnetic_order": "none"}, "notes_on_the_results": {"notes": ["A vibration at Γ is imaginary, at 57i cm⁻¹, so the crystal would distort. That vibration's kinetic energy is 96% F. The model can't be solved with that vibration. ε∞, which doesn't depend on the vibrations, is 3.10.", "The remaining notes are on the crystal's structure and ground state.", "The ground state's band edges weren't searched for again with spin–orbit coupling, so its gap with that may be too wide."]}, "run_times": {"this_property": ["r²SCAN DFPT Γ-point phonons, permittivity and Born charges with their ground state (44 atoms, 16 k-points, further k-points of its own for the field's response): 4.3 min on 16 vCPUs (Intel Xeon).", "r²SCAN single point with band energies, 6 runs (44 atoms, 16 k-points): from 6 s (bands at 10 k-points) to 2.1 min (bands at 197 k-points) on 16 vCPUs, summing to 4.3 min.", "r²SCAN single point with band energies, 2 runs (44 atoms, 16 k-points, bands at 1 k-point): 14 to 26 s each on 4 vCPUs (Intel Xeon).", "Together these used 2.4 vCPU-hours."]}}